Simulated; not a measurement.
{"material": "amorphous SiO₂/largely crystalline HfO₂ with an oxide layer of 75% Tm and 25% Po", "family": "dipole layers between amorphous silica and largely crystalline hafnia", "design": {"dopant": "Po", "codopant": "Tm", "share": 75}, "added_cations_1e14_per_cm2": {"Po": 1.81, "Tm": 5.44}, "method": "Learned potentials made this structure. NEP89 quenched the two films, and PET-MAD relaxed them, and then, with every mass set to 25 u, melted the middle of the stack at 5000 K, held it at 3200 K for 4.5 ps, cooled it to 1400 K in 9 ps and then to 100 K, and relaxed it. r²SCAN in our DFT code at 500 eV (PAW, Γ point, dipole correction) then relaxed it for up to 12 steps, towards 0.12 eV/Å. Atoms tagged 0 stayed where the potentials put them, and those tagged 2 moved as one body. The undoped stacks' and crystalline oxides' values were calculated beforehand in our DFT code, with the same PAW files. A threshold shift is the vacuum step of a blank, which is the same stack with a layer of HfO₂, less this stack's. The learned potential is poor for open 4f shells, so it melted Lu in place of Tm, and only the DFT relaxation tells the two apart. There Tm is trivalent, with its 4f electrons held in the core, so their levels are left out of the gap.", "check_against_measurements": "This method missed its check: for six elements, differences between mean shifts were 0.32 V off, where 0.25 was allowed and predicting no change gives 0.44. That supports a large change's direction, and not its size. The other quantities are unchecked. No measured shift was compared for Po. No measured shift was compared for Tm.", "limits": "There is no silicon channel, gate metal or fixed charge, and the layer was put at the interface by hand. The potentials have no explicit long-range electrostatics. PET-MAD's energies favour large dipoles more than r²SCAN's do, so it probably exaggerates differences between layers. The slab's free faces can set its gap. The melt's height is fixed by an assumed volume for each oxide, which the added thickness mostly repeats.", "note": "This is one small glass. Its step scatters from glass to glass by 0.6 to 1.2 V, depending on the layer, so only the mean of many is a prediction. A state's shares are as our DFT code divides it among the atoms, and another division would give other shares.", "caution": "Some of these results are doubtful; see the notes after them.", "zero_of_the_shifts": "The blank only adds HfO₂ to HfO₂, which should shift nothing, yet its vacuum step lies 0.26 ± 0.05 V from that of the stack with no layer, for an unknown cause. So the zero of these shifts is unsure by about that much, and those from the blank were mostly more negative than the measured ones.", "threshold_shift_of_all_cells_V": {"mean": -0.529, "standard_error": 0.073, "cells": 125, "mean_from_the_stack_with_no_layer": -0.262}, "r2SCAN": {"vacuum_step_hafnia_less_silica_eV": -0.412, "slab_gap_eV": 2.912, "highest_filled_state_shares": {"O": 0.96, "Si": 0.0, "Hf": 0.04, "Tm": 0.0, "Po": 0.0}, "lowest_empty_state_shares": {"O": 0.46, "Si": 0.02, "Hf": 0.04, "Tm": 0.01, "Po": 0.47}, "threshold_shift_V": -0.953, "largest_force_left_eV_per_angstrom": 0.102, "dopants": {"Po": {"effective_coordination_number": 3.15, "oxygen_bond_angstrom": 2.025, "share_of_its_oxygens_on_Si": 0.33, "share_of_its_oxygens_on_Hf": 0.67}, "Tm": {"effective_coordination_number": 5.22, "oxygen_bond_angstrom": 2.229, "share_of_its_oxygens_on_Si": 0.69, "share_of_its_oxygens_on_Hf": 0.54}}, "Si_O_Si_bridges": 37, "oxygens_on_one_Si": 22, "O_O_bonds": 0}, "structure_from_the_learned_potentials": {"cell_angstrom": [10.5, 10.5, 29.0], "elements": "O O O O O Si Si O Si Si Si Si O O O O O O Si O O O Si O Si Si O Si Si O O O O O O Si O O O O Si O O O O Si Si Si O O O Si Si Si O O O O O O O Si O O O Si O O Si Si O O Hf O O O Hf Hf O O O O Hf O O Hf O O Hf O Hf O O O Hf O O O O O Hf Hf O O O O O O O Hf O O O O O O O Hf Hf Hf Hf O O O O O Hf O O Hf Hf O O Hf Hf O O Hf Hf O Hf Hf O O O Tm Po Po Tm O O O O O O O Tm O Tm Tm O Tm O O O", "tags": "000111011101001011000011101100111010001100010100101011000010011110001111122112112121112111222211122221122222211211121122211122222212112112111221111111111111111111111", "positions_angstrom": [[0.65, 7.372, 8.499], [7.923, 1.244, 8.728], [8.606, 9.774, 5.715], [2.038, 2.947, 12.906], [3.047, 9.269, 9.939], [7.575, 7.006, 9.927], [7.054, 9.508, 6.157], [6.372, 7.813, 10.56], [7.82, 2.845, 9.034], [2.345, 6.922, 12.429], [3.577, 5.791, 7.09], [0.092, 8.22, 13.604], [9.646, 9.429, 8.022], [1.666, 3.479, 5.163], [8.958, 7.912, 10.032], [0.365, 2.667, 7.261], [6.371, 8.921, 14.201], [2.351, 5.952, 11.134], [6.63, 6.561, 6.893], [2.725, 1.775, 6.784], [2.504, 6.864, 6.491], [7.392, 6.573, 8.337], [2.695, 2.474, 11.492], [2.166, 0.975, 11.169], [6.082, 10.449, 13.719], [6.426, 0.661, 8.465], [5.712, 0.354, 9.853], [8.231, 4.226, 11.51], [10.016, 9.482, 6.454], [9.395, 3.806, 5.39], [8.746, 3.229, 10.312], [7.997, 5.69, 10.865], [2.416, 6.335, 13.966], [0.58, 0.2, 6.271], [6.647, 3.755, 11.993], [1.262, 1.297, 7.274], [8.175, 3.65, 7.703], [7.003, 2.709, 5.464], [6.289, 3.15, 9.546], [4.62, 4.856, 10.46], [0.353, 3.848, 6.114], [1.536, 0.612, 8.703], [5.041, 6.431, 7.181], [4.357, 2.521, 11.574], [3.737, 4.37, 6.344], [9.149, 3.995, 15.978], [5.783, 1.675, 5.773], [3.136, 2.977, 5.779], [1.246, 9.043, 14.394], [4.432, 2.27, 5.046], [10.154, 1.219, 12.745], [7.929, 3.869, 6.116], [3.036, 4.983, 10.061], [1.895, 10.322, 10.042], [6.676, 9.743, 7.73], [6.801, 7.912, 5.988], [5.627, 1.62, 7.407], [6.175, 0.134, 5.331], [4.75, 10.329, 12.848], [0.434, 5.36, 6.731], [0.163, 8.031, 6.038], [10.208, 8.493, 9.21], [0.438, 9.507, 10.317], [9.019, 3.896, 12.855], [7.907, 4.856, 15.367], [0.928, 6.899, 6.944], [2.892, 5.455, 8.521], [7.207, 5.324, 6.006], [5.435, 3.524, 10.871], [4.325, 10.15, 17.425], [2.356, 3.508, 10.272], [5.214, 3.666, 14.885], [10.187, 7.732, 18.642], [1.532, 0.167, 21.941], [10.277, 8.272, 23.951], [9.237, 3.932, 17.579], [5.122, 5.293, 19.801], [3.28, 1.583, 22.425], [9.916, 7.116, 14.595], [0.978, 8.225, 17.034], [6.781, 0.213, 23.896], [1.036, 0.755, 17.924], [10.278, 6.832, 22.428], [0.161, 4.322, 15.325], [7.481, 8.0, 16.541], [8.46, 5.118, 19.862], [5.028, 7.946, 22.138], [3.114, 3.626, 16.389], [1.397, 4.953, 19.897], [3.183, 6.64, 16.478], [5.029, 9.42, 23.526], [8.54, 5.418, 21.942], [3.279, 0.214, 23.897], [8.526, 7.944, 22.14], [1.181, 10.138, 16.109], [1.485, 3.39, 18.502], [5.497, 6.45, 15.021], [6.775, 8.272, 23.954], [5.028, 2.698, 22.134], [6.78, 5.462, 23.897], [5.029, 4.169, 23.525], [1.652, 0.115, 19.803], [5.777, 9.584, 17.886], [10.282, 5.463, 23.901], [3.279, 5.464, 23.899], [3.28, 8.274, 23.952], [8.54, 0.166, 21.942], [1.531, 5.416, 21.942], [10.281, 0.212, 23.899], [10.206, 2.347, 18.627], [6.759, 6.745, 20.257], [8.529, 2.695, 22.139], [3.163, 6.664, 20.147], [5.035, 6.791, 18.25], [6.772, 4.155, 19.965], [1.528, 7.945, 22.141], [4.225, 1.278, 17.292], [0.339, 2.615, 14.008], [3.277, 6.834, 22.427], [6.776, 6.833, 22.428], [1.529, 9.419, 23.527], [3.362, 4.174, 20.008], [9.746, 10.158, 15.926], [0.03, 1.265, 20.279], [5.034, 0.17, 21.941], [10.281, 3.022, 23.949], [8.529, 9.418, 23.527], [6.777, 3.024, 23.95], [1.532, 2.695, 22.137], [1.531, 4.168, 23.526], [4.588, 5.056, 16.245], [3.281, 3.023, 23.951], [3.275, 9.534, 18.526], [3.393, 2.843, 18.45], [6.778, 1.585, 22.426], [10.239, 6.511, 20.309], [8.595, 9.125, 18.552], [8.532, 4.168, 23.526], [2.826, 7.519, 18.369], [5.91, 1.128, 14.85], [6.835, 7.773, 18.408], [10.28, 1.582, 22.425], [5.03, 5.419, 21.94], [3.139, 1.449, 20.026], [7.376, 0.705, 12.931], [4.85, 9.251, 10.957], [7.997, 10.378, 16.917], [8.947, 0.025, 11.75], [1.166, 6.243, 15.723], [1.204, 6.132, 18.237], [9.234, 9.01, 13.068], [10.082, 3.91, 20.05], [3.625, 9.681, 15.986], [8.498, 6.479, 18.36], [4.978, 4.168, 18.03], [3.652, 7.878, 12.428], [4.162, 8.019, 14.523], [1.544, 1.443, 15.121], [7.561, 7.062, 14.782], [3.837, 2.022, 15.186], [1.166, 8.673, 19.578], [7.102, 3.007, 14.13], [0.854, 7.599, 12.312], [8.977, 2.51, 15.229], [8.535, 1.392, 18.094]]}, "structure_after_r2SCAN": {"cell_angstrom": [10.5, 10.5, 29.0], "elements": "O O O O O Si Si O Si Si Si Si O O O O O O Si O O O Si O Si Si O Si Si O O O O O O Si O O O O Si O O O O Si Si Si O O O Si Si Si O O O O O O O Si O O O Si O O Si Si O O Hf O O O Hf Hf O O O O Hf O O Hf O O Hf O Hf O O O Hf O O O O O Hf Hf O O O O O O O Hf O O O O O O O Hf Hf Hf Hf O O O O O Hf O O Hf Hf O O Hf Hf O O Hf Hf O Hf Hf O O O Tm Po Po Tm O O O O O O O Tm O Tm Tm O Tm O O O", "tags": "000111011101001011000011101100111010001100010100101011000010011110001111122112112121112111222211122221122222211211121122211122222212112112111221111111111111111111111", "positions_angstrom": [[0.65, 7.372, 8.499], [7.923, 1.244, 8.728], [8.606, 9.774, 5.715], [2.181, 2.901, 12.82], [3.075, 9.205, 9.738], [7.623, 7.011, 9.91], [7.054, 9.508, 6.157], [6.421, 7.779, 10.588], [7.845, 2.836, 9.02], [2.349, 6.85, 12.318], [3.577, 5.791, 7.09], [0.176, 8.237, 13.498], [9.646, 9.429, 8.022], [1.666, 3.479, 5.163], [8.966, 7.96, 10.024], [0.365, 2.667, 7.261], [6.443, 9.035, 14.025], [2.306, 5.805, 11.09], [6.63, 6.561, 6.893], [2.725, 1.775, 6.784], [2.504, 6.864, 6.491], [7.392, 6.573, 8.337], [2.832, 2.392, 11.419], [2.336, 0.879, 11.126], [6.08, 10.534, 13.55], [6.426, 0.661, 8.465], [5.715, 0.352, 9.847], [8.351, 4.241, 11.43], [10.016, 9.482, 6.454], [9.395, 3.806, 5.39], [8.817, 3.205, 10.257], [8.12, 5.698, 10.791], [2.495, 6.279, 13.836], [0.58, 0.2, 6.271], [6.761, 3.811, 11.922], [1.262, 1.297, 7.274], [8.175, 3.65, 7.703], [7.003, 2.709, 5.464], [6.323, 3.159, 9.519], [4.659, 4.865, 10.45], [0.353, 3.848, 6.114], [1.536, 0.612, 8.703], [5.041, 6.431, 7.181], [4.485, 2.516, 11.576], [3.737, 4.37, 6.344], [9.184, 4.088, 15.803], [5.783, 1.675, 5.773], [3.136, 2.977, 5.779], [1.353, 9.14, 14.146], [4.432, 2.27, 5.046], [10.188, 1.237, 12.613], [7.929, 3.869, 6.116], [3.075, 4.907, 10.024], [1.954, 10.27, 9.986], [6.676, 9.743, 7.73], [6.801, 7.912, 5.988], [5.627, 1.62, 7.407], [6.175, 0.134, 5.331], [4.714, 10.323, 12.74], [0.434, 5.36, 6.731], [0.163, 8.031, 6.038], [10.235, 8.502, 9.208], [0.493, 9.491, 10.304], [9.178, 3.91, 12.741], [7.947, 4.927, 15.161], [0.928, 6.899, 6.944], [2.892, 5.455, 8.521], [7.207, 5.324, 6.006], [5.511, 3.554, 10.854], [4.434, 10.344, 17.148], [2.491, 3.384, 10.167], [5.263, 3.789, 14.609], [10.323, 7.886, 18.379], [1.677, 0.308, 21.645], [10.421, 8.413, 23.655], [9.296, 4.103, 17.404], [5.262, 5.452, 19.512], [3.424, 1.725, 22.129], [10.054, 7.162, 14.544], [1.101, 8.337, 16.781], [6.925, 0.355, 23.6], [1.119, 0.86, 17.672], [10.422, 6.973, 22.132], [0.191, 4.37, 15.139], [7.554, 8.119, 16.29], [8.594, 5.25, 19.556], [5.172, 8.088, 21.842], [3.136, 3.87, 16.075], [1.508, 5.076, 19.636], [3.342, 6.852, 16.214], [5.173, 9.561, 23.23], [8.684, 5.559, 21.646], [3.423, 0.356, 23.602], [8.67, 8.085, 21.844], [1.294, 10.23, 15.892], [1.583, 3.522, 18.208], [5.597, 6.571, 14.722], [6.919, 8.414, 23.658], [5.173, 2.839, 21.838], [6.925, 5.604, 23.601], [5.173, 4.311, 23.229], [1.799, 0.249, 19.536], [5.909, 9.812, 17.583], [10.426, 5.604, 23.605], [3.423, 5.606, 23.603], [3.424, 8.415, 23.656], [8.684, 0.308, 21.646], [1.676, 5.558, 21.646], [10.425, 0.353, 23.603], [10.32, 2.466, 18.392], [6.913, 6.877, 19.967], [8.674, 2.836, 21.843], [3.324, 6.825, 19.889], [5.164, 6.996, 18.01], [6.898, 4.301, 19.638], [1.673, 8.086, 21.845], [4.267, 1.462, 16.98], [0.363, 2.687, 13.842], [3.422, 6.976, 22.131], [6.921, 6.975, 22.132], [1.674, 9.561, 23.231], [3.487, 4.334, 19.712], [9.86, 10.276, 15.676], [0.167, 1.394, 20.01], [5.178, 0.312, 21.645], [10.425, 3.164, 23.653], [8.674, 9.56, 23.231], [6.922, 3.165, 23.654], [1.676, 2.836, 21.841], [1.676, 4.31, 23.23], [4.678, 5.202, 15.946], [3.426, 3.164, 23.655], [3.422, 9.708, 18.278], [3.492, 3.012, 18.174], [6.922, 1.726, 22.13], [10.393, 6.636, 20.006], [8.73, 9.294, 18.274], [8.677, 4.31, 23.23], [2.985, 7.688, 18.132], [5.901, 1.24, 14.638], [6.968, 7.964, 18.158], [10.425, 1.723, 22.129], [5.174, 5.561, 21.644], [3.267, 1.612, 19.717], [7.378, 0.76, 12.732], [4.831, 9.188, 10.869], [8.137, 10.543, 16.672], [8.983, 0.015, 11.686], [1.302, 6.223, 15.637], [1.378, 6.261, 17.973], [9.279, 8.994, 12.969], [10.219, 4.032, 19.806], [3.7, 9.822, 15.75], [8.637, 6.662, 18.087], [5.077, 4.339, 17.716], [3.625, 7.844, 12.237], [4.198, 8.121, 14.331], [1.572, 1.559, 14.96], [7.653, 7.186, 14.533], [3.8, 2.216, 14.853], [1.322, 8.807, 19.305], [7.14, 3.044, 14.015], [0.86, 7.525, 12.207], [9.008, 2.565, 15.12], [8.632, 1.528, 17.868]]}, "notes_on_the_results": {"known_limit": "Where our DFT code holds a lanthanide's 4f shell in the core, it uses pslibrary's PAW files with an added f projector. That projector was set by agreement with VASP, so a repeat in VASP isn't wholly independent. "}, "run_times": ["melt and quench of 2 cells with the learned potential PET-MAD, 64 runs (165 atoms): 2,279 to 7,648 s each on 4 vCPUs (AMD EPYC, Intel Xeon).", "r²SCAN relaxation in our DFT code, 127 runs (165 atoms): 363 to 1,879 s each on 16 vCPUs (AMD EPYC, Intel Xeon).", "HSE06 single point in our DFT code, 4 runs (165 atoms): 775 to 1,304 s each on 16 vCPUs (AMD EPYC, Intel Xeon)."]}